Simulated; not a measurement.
{"formula": "ScNi2", "space_group": "Fd-3m", "property": "relaxed structure and ground state", "method": {"name": "optB88-vdW", "program": "VASP 6.6.1", "in_general": "The crystal is relaxed with density functional theory in VASP, a plane-wave PAW code, using optB88-vdW, a nonlocal van der Waals functional, with spin. DFT starts from a learned potential's guess (PET-MAD or PET-OMat) where that lies near the starting structure, and from the starting structure too where the guess goes far. A few collinear magnetic orders are tried wherever a moment survives, and the relaxation keeps the starting symmetry unless such an order lowers it. All this is at 0 K, for perfectly ordered crystals, without zero-point energy, spin–orbit coupling or a Hubbard U. VASP gives the energies, forces and stresses, and our own optimiser moves the atoms and the cell, with the stress corrected for the finite cutoff."}, "values": {"volume_Å3_per_atom": 13.6, "density_g_per_cm3": 6.61, "formation_energy_eV_per_atom": -0.568, "band_gap_eV": 0.0, "magnetic_order": "none"}, "structure": {"origin_choice": 2, "cell": {"a": 6.885}, "sites": [["Sc", "8a", 0.125, 0.125, 0.125], ["Ni", "16d", 0.5, 0.5, 0.5]], "relaxed_in": "optB88-vdW", "starting_structure": "a measured one from the Crystallography Open Database", "before_relaxation": {"space_group": "Fd-3m", "origin_choice": 2, "cell": {"a": 6.906}, "sites": [["Sc", "8a", 0.125, 0.125, 0.125], ["Ni", "16d", 0.5, 0.5, 0.5]]}}, "measured": ["Measured at an unlisted temperature: a = 6.906 Å (Izvestiya Akademii Nauk SSSR, Metally, page 203, 1984; COD 1522484). The relaxed volume is 0.9% smaller."], "notes_on_the_results": {"notes": ["Relaxed ScNi₂: space group Fd-3m, 6 atoms in the primitive cell, 13.60 Å³ per atom, 6.61 g/cm³", "Neighbours: Sc has 12 Ni at 2.85 Å and 4 Sc at 2.98 Å. Ni has 6 Ni at 2.43 Å and 6 Sc at 2.85 Å [icosahedron].", "Formation energy: −0.568 eV per atom, from hcp Sc (space group P6_3/mmc) and ferromagnetic fcc Ni (space group Fm-3m).", "Magnetism: no moments. No lower state came from starting with parallel spins.", "Band gap (optB88-vdW): none, so it is a metal. The density of states at the Fermi level, averaged over about 0.1 eV, is 0.68 per eV per atom."]}, "run_times": {"this_calculation": ["VASP, optB88-vdW single point, 5 runs (6 atoms): from 42 s (7×7×7 k-mesh, spin-polarised, light settings) to 2.4 min (7×7×7 k-mesh, light settings) on 16 vCPUs, summing to 6.2 min.", "The learned potential PET-OMat, finite-difference Hessian to precondition DFT's relaxation (6 atoms): 11 s on 4 vCPUs (AMD EPYC).", "VASP, optB88-vdW relaxation (6 atoms, 6×6×6 k-mesh, 4 steps): 12 min on 16 vCPUs (AMD EPYC).", "VASP, optB88-vdW single point with band energies (6 atoms, 8×8×8 k-mesh, bands at 68 k-points): 87 s on 16 vCPUs (AMD EPYC).", "Together these used 5.3 vCPU-hours."]}}